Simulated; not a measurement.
{"formula": "Y2Pt4AgAl3", "space_group": "P-4m2", "property": "relaxed structure and formation energy", "method": {"name": "r²SCAN", "program": "our DFT code", "known_error": "On alloys and other crystals with few anions or none in our tests, it missed measured formation enthalpies by 0.05 eV per atom and volumes by 1.5% on average. Its competing phases and elements may have used any of our builds. Put on one zero, their energies agreed within 0.13 meV per atom in nine of ten, but about one magnetic run in fifty ended in another state."}, "notes": ["A learned potential took the relaxation's first steps, and DFT finished it. No distortion of lower symmetry was looked for, except any that an order of spins or orbitals brings, so the crystal may be unstable against one.", "The values with spin–orbit coupling rest on a further run, with no atom moved. All the others leave it out. In our tests on six compounds, our DFT code and VASP differed by 0.01 eV per atom on average in the coupling's effect on the formation energy.", "The hull is built from a list of measured and predicted phases of these elements, in the same method. Most of those were relaxed by a learned potential and then loosely by DFT, which in a few left the potential's cell as it was.", "In our tests the cohesive energies of 22 transition metals missed by 0.4 eV per atom on average, and a compound carries its elements' errors in proportion.", "The states at the Fermi level are averaged over about 0.1 eV.", "A label such as Pt1 counts that element's sites, in the structure's order.", "The formation energy is relative to hcp Y (ferromagnetic in r²SCAN, unlike the real metal; the moments lower that metal by about 40 meV per Y atom), fcc Pt, fcc Ag and fcc Al.", "Our list of phases has no other structure of this formula, so none was compared."], "structure": {"cell": {"a": 4.048, "c": 11.323}, "sites": [["Y", "2g", 0, 0.5, 0.2539], ["Pt", "1a", 0, 0, 0], ["Pt", "1b", 0.5, 0.5, 0], ["Pt", "2g", 0, 0.5, 0.6596], ["Ag", "1c", 0.5, 0.5, 0.5], ["Al", "1d", 0, 0, 0.5], ["Al", "2g", 0, 0.5, 0.8736]], "relaxed_in": "r²SCAN", "before_relaxation": {"source": "a calculated one from the Alexandria database", "space_group": "P-4m2", "cell": {"a": 4.044, "c": 11.56}, "sites": [["Y", "2g", 0, 0.5, 0.2539], ["Pt", "1a", 0, 0, 0], ["Pt", "1b", 0.5, 0.5, 0], ["Pt", "2g", 0, 0.5, 0.6622], ["Ag", "1c", 0.5, 0.5, 0.5], ["Al", "1d", 0, 0, 0.5], ["Al", "2g", 0, 0.5, 0.8735]]}}, "values": {"formation_energy_eV_per_atom": -1.038, "energy_above_hull_meV_per_atom": 93, "cohesive_energy_eV_per_atom": 5.5, "band_gap_eV": 0.0, "states_at_fermi_level_per_eV_per_atom": 0.45, "unenhanced_sommerfeld_coefficient_mJ_per_K2_per_mol_of_atoms": 1.07, "density_g_per_cm3": 10.27, "volume_Å3_per_atom": 18.55, "magnetic_order": "none", "formation_energy_with_spin_orbit_eV_per_atom": -1.019, "band_gap_with_spin_orbit_eV": 0.0, "states_at_fermi_level_with_spin_orbit_per_eV_per_atom": 0.46, "dimensions_of_bonding": 3, "is_polar": false, "nearest_neighbours_Å": {"Pt–Al": 2.42, "Pt–Ag": 2.71, "Y–Pt": 3.02}, "neighbours": {"Y": "8 Pt (4 at 3.02 and 4 at 3.52 Å), 6 Al (4 at 3.21 and 2 at 3.44 Å) and 2 Ag at 3.44 Å", "Pt1 and Pt2": "4 Al at 2.48 Å, 4 Pt at 2.86 Å and 4 Y at 3.52 Å [distorted cuboctahedron]", "Pt3": "3 Al (1 at 2.42 and 2 at 2.71 Å), 2 Ag at 2.71 Å and 4 Y at 3.02 Å", "Ag": "4 Pt at 2.71 Å, 4 Al at 2.86 Å and 4 Y at 3.44 Å [distorted cuboctahedron]", "Al1": "4 Pt at 2.71 Å, 4 Ag at 2.86 Å and 4 Y at 3.44 Å [cuboctahedron]", "Al2": "5 Pt (1 at 2.42 and 4 at 2.48 Å) and 4 Y at 3.21 Å"}, "lowest_mixture_of_other_formulas": [{"formula": "Y2Pt4Al3", "space_group": "Cmce", "share_of_atoms": 0.9, "formation_energy_eV_per_atom": -1.257, "structure_is_from": "Alexandria"}, {"formula": "Ag", "share_of_atoms": 0.1}], "energy_above_that_mixture_meV_per_atom": 93}, "notes_on_the_results": {"notes": ["No lower state came from starting with parallel or opposed spins."]}, "run_times": {"relaxation_and_ground_state": ["The learned potential PET-MAD, first guess at the structure, which DFT may not use (10 atoms): 9 s on 4 vCPUs (AMD EPYC).", "Our DFT code, r²SCAN single point, 8 runs (10 atoms): from 15 s (196 k-points, light settings) to 40 s (196 k-points, spin-polarised, light settings) on 4 vCPUs (Intel Xeon), summing to 3.8 min.", "Our DFT code, r²SCAN single point, 4 runs (20 atoms, spin-polarised, light settings): from 11 s (98 k-points) to 32 s (108 k-points) on 16 vCPUs, summing to 70 s.", "Our DFT code, r²SCAN relaxation (10 atoms, 196 k-points, 5 steps): 36 s on 4 vCPUs (Intel Xeon).", "Our DFT code, r²SCAN single point with band energies (10 atoms, 256 k-points, bands at 115 k-points): 10 s on 16 vCPUs (AMD EPYC).", "Our DFT code, r²SCAN single point with density of states (10 atoms, 147 k-points, 1,176-point k-mesh for the density of states): 32 s on 4 vCPUs (Intel Xeon).", "Our DFT code, r²SCAN+SOC single point with density of states (10 atoms, 147 k-points, 1,176-point k-mesh for the density of states): 28 s on 16 vCPUs (AMD EPYC).", "Together these used 49 vCPU-minutes."]}}